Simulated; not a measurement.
{"formula": "Ba2Cu3O4Br2", "space_group": "I4/mmm", "property": "electric field gradients and quadrupole couplings", "method": {"name": "r²SCAN+U (U = 3 eV on Cu)", "program": "dft", "known_error": "In our tests on 74 crystals, none a known magnet or with a U, 83 quadrupole couplings lay typically 10% from the measured ones, but small ones can be far off, and in four salts with nearly degenerate d orbitals Fe's Mössbauer splittings were mostly 1.6 to 3 times too large."}, "notes": ["The gradients are for atoms at rest. Vzz is the tensor's principal value of largest size. A coupling is the size of eQVzz/h, for the isotope's tabulated quadrupole moment Q (Stone, IAEA, INDC(NDS)-0833, 2021). A site's number counts its element's sites in the structure's order.", "The gradients are those of the magnetic state, whose order, uneven filling of the orbitals or slight distortion can give a site a gradient or an asymmetry that the structure's symmetry forbids. Where it makes a site's atoms differ, the largest is given. An NQR line leaves out the hyperfine field of that order, which would split it.", "The remaining notes are on the crystal's structure and ground state.", "In our tests on ten oxides and oxychlorides of divalent Cu, the gap in r²SCAN with a U missed measured ones by 0.4 eV on average, and was from 1.0 too narrow to 0.4 too wide.", "r²SCAN+U can choose the wrong magnetic order, or give one to a crystal that really has none."], "caution": "The crystal's structure or ground state is in some doubt; see the notes after the results.", "values": {"sites": {"Ba": {"Vzz_1e21_V_per_m2": -4.3, "asymmetry": 0.0, "isotope": "137Ba", "quadrupole_coupling_size_MHz": 24.5, "highest_NQR_line_MHz": 12.3}, "Cu1": {"Vzz_1e21_V_per_m2": -6.21, "asymmetry": 0.0, "Vzz_axis": "along c", "isotope": "63Cu", "quadrupole_coupling_size_MHz": 33.0, "highest_NQR_line_MHz": 16.5}, "Cu2": {"Vzz_1e21_V_per_m2": -7.29, "asymmetry": 0.02, "Vzz_axis": "along c", "isotope": "63Cu", "quadrupole_coupling_size_MHz": 38.8, "highest_NQR_line_MHz": 19.4}, "O": {"Vzz_1e21_V_per_m2": 8.61, "asymmetry": 0.58, "isotope": "17O", "quadrupole_coupling_size_MHz": 5.33, "highest_NQR_line_MHz": 1.51}, "Br": {"Vzz_1e21_V_per_m2": 4.8, "asymmetry": 0.0, "isotope": "79Br", "quadrupole_coupling_size_MHz": 35.9, "highest_NQR_line_MHz": 17.9}}}, "structure": {"cell": {"a": 5.537, "c": 14.822}, "sites": [["Ba", "4e", 0, 0, 0.3701], ["Cu", "2a", 0, 0, 0], ["Cu", "4c", 0, 0.5, 0], ["O", "8h", 0.2476, 0.2476, 0], ["Br", "4d", 0, 0.5, 0.25]], "relaxed_in": "r²SCAN+U (U = 3 eV on Cu)", "starting_structure": "a measured one from the Crystallography Open Database"}, "ground_state": {"method": "r²SCAN+U", "program": "dft", "energy_above_hull_meV_per_atom": 0, "magnetic_order": "ferrimagnetic", "kind_of_order_is_decided_in_this_method": false}, "notes_on_the_results": {"notes": ["By Löwdin's projections, Cu1's d orbitals hold 9.30 electrons, and dxy + dx²−y² − (dxz + dyz)/2 − dz² is −0.59, with z along the axis of Vzz; Cu2's d orbitals hold 9.32 electrons, and dxy + dx²−y² − (dxz + dyz)/2 − dz² is −0.56, with z along the axis of Vzz. These counts move charge from anions to cations, so they compare only between sites with like neighbours, and to about 0.03 electron. A positive imbalance makes Vzz more positive, but uneven p orbitals, which aren't counted, often outweigh it.", "The remaining notes are on the crystal's structure and ground state.", "The magnetic order is undecided, since most of the net moment is that of Cu spins, alone or in chains or layers, on which the other spins' couplings largely cancel, and no order was obtained that differs only in that these alternate.", "The electrons with a U may settle in several states, and this is the lowest that a search found in this cell."]}, "run_times": {"this_property": ["r²SCAN+U single point with electric field gradients (11 atoms, 200 k-points, spin-polarised): 55 s on 4 vCPUs (AMD EPYC).", "r²SCAN+U single point (11 atoms, 200 k-points, spin-polarised): 67 s on 4 vCPUs (AMD EPYC).", "Together these used 8.1 vCPU-minutes."]}}